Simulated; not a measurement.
{"formula": "Hf3CoRh2", "space_group": "P4/mmm", "property": "electric field gradients and quadrupole couplings", "method": {"name": "r²SCAN", "program": "dft", "known_error": "In our tests on 74 crystals, none a known magnet or with a U, 83 quadrupole couplings lay typically 10% from the measured ones, but small ones can be far off, and in four salts with nearly degenerate d orbitals Fe's Mössbauer splittings were mostly 1.6 to 3 times too large."}, "notes": ["The gradients are for atoms at rest. Vzz is the tensor's principal value of largest size. A coupling is the size of eQVzz/h, for the isotope's tabulated quadrupole moment Q (Stone, IAEA, INDC(NDS)-0833, 2021). A site's number counts its element's sites in the structure's order.", "Spin–orbit coupling is left out, which can move the gradients at and beside Hf. In our tests it moved some heavy elements' by next to nothing, and Bi's in Bi₂Se₃ by over half.", "The gradients are those of the magnetic state, whose order, uneven filling of the orbitals or slight distortion can give a site a gradient or an asymmetry that the structure's symmetry forbids. Where it makes a site's atoms differ, the largest is given. An NQR line leaves out the hyperfine field of that order, which would split it.", "The remaining notes are on the crystal's structure and ground state.", "r²SCAN puts the magnetic metals Cr, Fe and Co too low in energy beside many of their compounds, so one that has been made can seem unstable, most of all where that element is among its competing phases.", "r²SCAN can give a metal moments that are too large, or that the real one lacks, and can choose the wrong order."], "caution": "Some of these results are doubtful; see the notes after them.", "structure": {"cell": {"a": 3.24, "c": 9.619}, "sites": [["Hf", "1a", 0, 0, 0], ["Hf", "2g", 0, 0, 0.3383], ["Co", "1d", 0.5, 0.5, 0.5], ["Rh", "2h", 0.5, 0.5, 0.1659]], "relaxed_in": "r²SCAN", "starting_structure": "a calculated one from the Alexandria database"}, "values": {"sites": {"Hf1": {"Vzz_1e21_V_per_m2": 3.04, "asymmetry": 0.0, "isotope": "177Hf", "quadrupole_coupling_size_MHz": 248, "highest_NQR_line_MHz": 53.1}, "Hf2": {"Vzz_1e21_V_per_m2": null}, "Co": {"Vzz_1e21_V_per_m2": 0.81, "asymmetry": 0.0, "Vzz_axis": "along c", "isotope": "59Co", "quadrupole_coupling_size_MHz": 8.22, "highest_NQR_line_MHz": 1.76}, "Rh": {"Vzz_1e21_V_per_m2": -2.83, "asymmetry": 0.0}}}, "ground_state": {"method": "r²SCAN", "program": "dft", "energy_above_hull_meV_per_atom": 36, "magnetic_order": "antiferromagnetic"}, "notes_on_the_results": {"notes": ["In 10²¹ V/m², Vzz comes out as −0.77 (asymmetry 0.00) at Hf2. That isn't given as a value, since it changes much with the k-points.", "At Co, a coarser mesh of k-points changes the gradient by 9%.", "By Löwdin's projections, Co's d orbitals hold 7.73 electrons, and dxy + dx²−y² − (dxz + dyz)/2 − dz² is −0.06, with z along the axis of Vzz. These counts move charge from anions to cations, so they compare only between sites with like neighbours, and to about 0.03 electron. A positive imbalance makes Vzz more positive, but uneven p orbitals, which aren't counted, often outweigh it.", "At Hf1 and Rh, a coarser mesh of k-points may change the gradient by up to a quarter, or by 0.04 × 10²¹ V/m² where it is small."]}, "run_times": {"this_property": ["r²SCAN single point with electric field gradients, 2 runs (12 atoms, spin-polarised): 49 s (484 k-points) and 1.9 min (968 k-points) on 16 vCPUs (AMD EPYC).", "r²SCAN single point (12 atoms, 484 k-points, spin-polarised): 49 s on 16 vCPUs (AMD EPYC).", "Together these used 56 vCPU-minutes."]}}